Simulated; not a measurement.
{"material": "amorphous Zr₀.₉Er₀.₁O₁.₉₅ on 4H-SiC", "family": "amorphous insulators on GaN and silicon carbide", "design": {"channel": "4H-SiC", "host": "Zr", "guest": "Er", "share": 0.1, "nitrogen": 0}, "what": "one periodic stack of amorphous Zr₀.₉Er₀.₁O₁.₉₅ and 4H-SiC(0001), with two interfaces", "formula": "Er4Zr31C120H24O80Si120", "method": "Quenched from the melt with the learned potential PET-MAD, and partly relaxed in r²SCAN (our DFT code) with the channel's inner planes held. The barriers use this stack's line-up, HSE06 edges for the channel, and dielectric-dependent PBE0 edges for the vibrating glass. The channel is two mirrored halves, whose backs are capped with hydrogen and face each other across a gap.", "check_against_measurements": {"summary": "Barriers for holes were compared with 18 photoemission values from three groups, mostly of simple oxides on GaN. A change of insulator within one group's values was 0.63 eV off, against 1.03 eV for predicting no change, but among the metal oxides alone it was hardly better than predicting no change. Barriers for electrons failed the same check (1.6 eV off, no better than no change), and oxynitrides, the interface's own dipole and the other properties are unchecked.", "properties": {"barrier for holes": {"bar": "missed, with an error in a change of 0.63 eV, where 0.5 was allowed and predicting no change gives 1.03", "least_change_taken_as_resolved": "0.65 eV"}}, "failed": {"barrier for electrons": "an error in a change of 1.63 eV, against a bar of 0.50 and 1.60 for predicting no change"}}, "known_limit": "Against 12 measured cases on GaN and SiC, ten of this method's conduction edges were within about 0.8 eV, as often high as low. MgO's was about 3 eV too low, and that of an oxide of Al and Ti 1.5 eV too high. So a change in the barrier for electrons between insulators was no better than predicting none. Where our DFT code holds a lanthanide's 4f shell in the core, it uses pslibrary's PAW files with an added f projector. That projector was set by agreement with VASP, so a repeat in VASP isn't wholly independent.", "caveats": ["The learned potential treated Er as Y. DFT has Er with its 4f shell in the core, so the edges leave out any 4f levels.", "By our own rule, a cell is partly crystallised if its cations' strongest Bragg peak is over half a perfect crystal's. Glassy ones have 0.15 to 0.4 of it, and some lie between.", "The hybrid's gaps of these glasses can miss those of real films by about 2 eV either way. Silica's is 9.9 eV against a measured 8.9 (Afanas'ev and Stesmans, 2000), and MgO's barriers on GaN are 2.3 eV for holes and 0.1 for electrons, against a measured 1.2 and 2.8 (Supardan and colleagues, 2019)."], "quench_ps": 13.8, "partly_crystallised": false, "strongest_bragg_peak_of_the_cations": 0.291, "barriers_ev": {"electrons": 0.443, "holes": 1.965}, "r2scan_gap_at_one_k_point_ev": 2.92, "largest_force_left_ev_angstrom": 0.048, "structure_from_learned_potential": {"lattice_angstrom": [[9.228, 5.328, 0.0], [-9.228, 5.328, 0.0], [0.0, 0.0, 44.916]], "sites_fractional": [["Si", 0.9993, 0.5014, 0.6106], ["Si", 0.167, 0.8345, 0.611], ["Si", 0.0026, 0.0044, 0.6094], ["Si", 0.1697, 0.3347, 0.6105], ["Si", 0.3337, 0.6702, 0.6104], ["Si", 0.3363, 0.1663, 0.6085], ["Si", 0.5004, 0.5041, 0.6122], ["Si", 0.671, 0.8338, 0.6113], ["Si", 0.497, 0.998, 0.6108], ["Si", 0.6663, 0.3341, 0.6103], ["Si", 0.831, 0.666, 0.6104], ["Si", 0.8297, 0.1664, 0.6108], ["C", 0.1663, 0.6679, 0.5964], ["C", 0.3324, 0.9982, 0.5956], ["C", 0.1689, 0.1692, 0.5957], ["C", 0.3341, 0.502, 0.5969], ["C", 0.5032, 0.8342, 0.5971], ["C", 0.5013, 0.3377, 0.5969], ["C", 0.666, 0.6666, 0.5967], ["C", 0.834, 0.0022, 0.5966], ["C", 0.6648, 0.1662, 0.5965], ["C", 0.8331, 0.5008, 0.5961], ["C", 0.9993, 0.8343, 0.5971], ["C", 0.0001, 0.3329, 0.5978], ["Si", 0.1666, 0.667, 0.5543], ["Si", 0.333, 0.9991, 0.5539], ["Si", 0.1669, 0.1673, 0.5538], ["Si", 0.3336, 0.5003, 0.5545], ["Si", 0.5007, 0.8335, 0.5546], ["Si", 0.5005, 0.3348, 0.5544], ["Si", 0.6661, 0.6663, 0.5544], ["Si", 0.833, 0.0003, 0.5543], ["Si", 0.6662, 0.1664, 0.5543], ["Si", 0.8332, 0.5002, 0.5542], ["Si", 0.9999, 0.8333, 0.5544], ["Si", 1.0, 0.3332, 0.5546], ["C", 0.1667, 0.5, 0.5402], ["C", 0.3333, 0.8333, 0.5402], ["C", 0.1667, 1.0, 0.5402], ["C", 0.3333, 0.3333, 0.5402], ["C", 0.5, 0.6667, 0.5402], ["C", 0.5, 0.1667, 0.5402], ["C", 0.6667, 0.5, 0.5402], ["C", 0.8333, 0.8333, 0.5402], ["C", 0.6667, 1.0, 0.5402], ["C", 0.8333, 0.3333, 0.5402], ["C", 0.0, 0.6667, 0.5402], ["C", 0.0, 0.1667, 0.5402], ["Si", 0.1667, 0.5, 0.498], ["Si", 0.3333, 0.8333, 0.498], ["Si", 0.1667, 1.0, 0.498], ["Si", 0.3333, 0.3333, 0.498], ["Si", 0.5, 0.6667, 0.498], ["Si", 0.5, 0.1667, 0.498], ["Si", 0.6667, 0.5, 0.498], ["Si", 0.8333, 0.8333, 0.498], ["Si", 0.6667, 1.0, 0.498], ["Si", 0.8333, 0.3333, 0.498], ["Si", 0.0, 0.6667, 0.498], ["Si", 0.0, 0.1667, 0.498], ["C", 0.1667, 0.6667, 0.484], ["C", 0.3333, 0.0, 0.484], ["C", 0.1667, 0.1667, 0.484], ["C", 0.3333, 0.5, 0.484], ["C", 0.5, 0.8333, 0.484], ["C", 0.5, 0.3333, 0.484], ["C", 0.6667, 0.6667, 0.484], ["C", 0.8333, 0.0, 0.484], ["C", 0.6667, 0.1667, 0.484], ["C", 0.8333, 0.5, 0.484], ["C", 0.0, 0.8333, 0.484], ["C", 0.0, 0.3333, 0.484], ["Si", 0.1667, 0.6667, 0.4419], ["Si", 0.3333, 0.0, 0.4419], ["Si", 0.1667, 0.1667, 0.4419], ["Si", 0.3333, 0.5, 0.4419], ["Si", 0.5, 0.8333, 0.4419], ["Si", 0.5, 0.3333, 0.4419], ["Si", 0.6667, 0.6667, 0.4419], ["Si", 0.8333, 0.0, 0.4419], ["Si", 0.6667, 0.1667, 0.4419], ["Si", 0.8333, 0.5, 0.4419], ["Si", 0.0, 0.8333, 0.4419], ["Si", 0.0, 0.3333, 0.4419], ["C", 1.0, 0.5, 0.4281], ["C", 0.1667, 0.8333, 0.4281], ["C", 0.0, 0.0, 0.4281], ["C", 0.1667, 0.3333, 0.4281], ["C", 0.3333, 0.6667, 0.4281], ["C", 0.3333, 0.1667, 0.4281], ["C", 0.5, 0.5, 0.4281], ["C", 0.6667, 0.8333, 0.4281], ["C", 0.5, 1.0, 0.4281], ["C", 0.6667, 0.3333, 0.4281], ["C", 0.8333, 0.6667, 0.4281], ["C", 0.8333, 0.1667, 0.4281], ["Si", 1.0, 0.5, 0.3859], ["Si", 0.1667, 0.8333, 0.3859], ["Si", 0.0, 0.0, 0.3859], ["Si", 0.1667, 0.3333, 0.3859], ["Si", 0.3333, 0.6667, 0.3859], ["Si", 0.3333, 0.1667, 0.3859], ["Si", 0.5, 0.5, 0.3859], ["Si", 0.6667, 0.8333, 0.3859], ["Si", 0.5, 1.0, 0.3859], ["Si", 0.6667, 0.3333, 0.3859], ["Si", 0.8333, 0.6667, 0.3859], ["Si", 0.8333, 0.1667, 0.3859], ["C", 0.1667, 0.6667, 0.3718], ["C", 0.3333, 0.0, 0.3718], ["C", 0.1667, 0.1667, 0.3718], ["C", 0.3333, 0.5, 0.3718], ["C", 0.5, 0.8333, 0.3718], ["C", 0.5, 0.3333, 0.3718], ["C", 0.6667, 0.6667, 0.3718], ["C", 0.8333, 0.0, 0.3718], ["C", 0.6667, 0.1667, 0.3718], ["C", 0.8333, 0.5, 0.3718], ["C", 0.0, 0.8333, 0.3718], ["C", 0.0, 0.3333, 0.3718], ["H", 0.1667, 0.6667, 0.348], ["H", 0.3333, 0.0, 0.348], ["H", 0.1667, 0.1667, 0.348], ["H", 0.3333, 0.5, 0.348], ["H", 0.5, 0.8333, 0.348], ["H", 0.5, 0.3333, 0.348], ["H", 0.6667, 0.6667, 0.348], ["H", 0.8333, 0.0, 0.348], ["H", 0.6667, 0.1667, 0.348], ["H", 0.8333, 0.5, 0.348], ["H", 0.0, 0.8333, 0.348], ["H", 0.0, 0.3333, 0.348], ["Si", 0.9975, 0.5006, 0.9989], ["Si", 0.1655, 0.8331, 0.9988], ["Si", 0.0009, 0.0022, 0.9994], ["Si", 0.1665, 0.3364, 0.0001], ["Si", 0.3351, 0.6692, 0.0005], ["Si", 0.3322, 0.1685, 0.9989], ["Si", 0.4993, 0.5048, 0.0003], ["Si", 0.6662, 0.8385, 0.0006], ["Si", 0.4989, 0.0011, 0.9999], ["Si", 0.6654, 0.3321, 0.9999], ["Si", 0.8342, 0.6653, 0.9995], ["Si", 0.8322, 0.1683, 0.9993], ["C", 0.1658, 0.6674, 0.0131], ["C", 0.3313, 0.0008, 0.0128], ["C", 0.1671, 0.1688, 0.0135], ["C", 0.3333, 0.5025, 0.0144], ["C", 0.4988, 0.8358, 0.0145], ["C", 0.499, 0.3352, 0.0131], ["C", 0.6684, 0.6694, 0.0135], ["C", 0.8355, 0.0034, 0.0137], ["C", 0.665, 0.1665, 0.014], ["C", 0.8316, 0.499, 0.0138], ["C", 0.0001, 0.8338, 0.0132], ["C", 0.9989, 0.3352, 0.0133], ["Si", 0.1663, 0.6668, 0.0557], ["Si", 0.3327, 0.0, 0.0556], ["Si", 0.1668, 0.167, 0.0558], ["Si", 0.3334, 0.5005, 0.0562], ["Si", 0.4997, 0.8339, 0.0563], ["Si", 0.4996, 0.3335, 0.0557], ["Si", 0.6672, 0.6671, 0.0558], ["Si", 0.834, 0.0009, 0.0558], ["Si", 0.6664, 0.1665, 0.056], ["Si", 0.833, 0.4997, 0.0559], ["Si", 0.0001, 0.8334, 0.0557], ["Si", 0.9996, 0.3337, 0.0556], ["C", 0.1667, 0.5, 0.07], ["C", 0.3333, 0.8333, 0.07], ["C", 0.1667, 1.0, 0.07], ["C", 0.3333, 0.3333, 0.07], ["C", 0.5, 0.6667, 0.07], ["C", 0.5, 0.1667, 0.07], ["C", 0.6667, 0.5, 0.07], ["C", 0.8333, 0.8333, 0.07], ["C", 0.6667, 1.0, 0.07], ["C", 0.8333, 0.3333, 0.07], ["C", 0.0, 0.6667, 0.07], ["C", 0.0, 0.1667, 0.07], ["Si", 0.1667, 0.5, 0.1121], ["Si", 0.3333, 0.8333, 0.1121], ["Si", 0.1667, 1.0, 0.1121], ["Si", 0.3333, 0.3333, 0.1121], ["Si", 0.5, 0.6667, 0.1121], ["Si", 0.5, 0.1667, 0.1121], ["Si", 0.6667, 0.5, 0.1121], ["Si", 0.8333, 0.8333, 0.1121], ["Si", 0.6667, 1.0, 0.1121], ["Si", 0.8333, 0.3333, 0.1121], ["Si", 0.0, 0.6667, 0.1121], ["Si", 0.0, 0.1667, 0.1121], ["C", 0.1667, 0.6667, 0.1262], ["C", 0.3333, 0.0, 0.1262], ["C", 0.1667, 0.1667, 0.1262], ["C", 0.3333, 0.5, 0.1262], ["C", 0.5, 0.8333, 0.1262], ["C", 0.5, 0.3333, 0.1262], ["C", 0.6667, 0.6667, 0.1262], ["C", 0.8333, 0.0, 0.1262], ["C", 0.6667, 0.1667, 0.1262], ["C", 0.8333, 0.5, 0.1262], ["C", 0.0, 0.8333, 0.1262], ["C", 0.0, 0.3333, 0.1262], ["Si", 0.1667, 0.6667, 0.1682], ["Si", 0.3333, 0.0, 0.1682], ["Si", 0.1667, 0.1667, 0.1682], ["Si", 0.3333, 0.5, 0.1682], ["Si", 0.5, 0.8333, 0.1682], ["Si", 0.5, 0.3333, 0.1682], ["Si", 0.6667, 0.6667, 0.1682], ["Si", 0.8333, 0.0, 0.1682], ["Si", 0.6667, 0.1667, 0.1682], ["Si", 0.8333, 0.5, 0.1682], ["Si", 0.0, 0.8333, 0.1682], ["Si", 0.0, 0.3333, 0.1682], ["C", 1.0, 0.5, 0.1821], ["C", 0.1667, 0.8333, 0.1821], ["C", 0.0, 0.0, 0.1821], ["C", 0.1667, 0.3333, 0.1821], ["C", 0.3333, 0.6667, 0.1821], ["C", 0.3333, 0.1667, 0.1821], ["C", 0.5, 0.5, 0.1821], ["C", 0.6667, 0.8333, 0.1821], ["C", 0.5, 1.0, 0.1821], ["C", 0.6667, 0.3333, 0.1821], ["C", 0.8333, 0.6667, 0.1821], ["C", 0.8333, 0.1667, 0.1821], ["Si", 1.0, 0.5, 0.2242], ["Si", 0.1667, 0.8333, 0.2242], ["Si", 0.0, 0.0, 0.2242], ["Si", 0.1667, 0.3333, 0.2242], ["Si", 0.3333, 0.6667, 0.2242], ["Si", 0.3333, 0.1667, 0.2242], ["Si", 0.5, 0.5, 0.2242], ["Si", 0.6667, 0.8333, 0.2242], ["Si", 0.5, 1.0, 0.2242], ["Si", 0.6667, 0.3333, 0.2242], ["Si", 0.8333, 0.6667, 0.2242], ["Si", 0.8333, 0.1667, 0.2242], ["C", 0.1667, 0.6667, 0.2383], ["C", 0.3333, 0.0, 0.2383], ["C", 0.1667, 0.1667, 0.2383], ["C", 0.3333, 0.5, 0.2383], ["C", 0.5, 0.8333, 0.2383], ["C", 0.5, 0.3333, 0.2383], ["C", 0.6667, 0.6667, 0.2383], ["C", 0.8333, 0.0, 0.2383], ["C", 0.6667, 0.1667, 0.2383], ["C", 0.8333, 0.5, 0.2383], ["C", 0.0, 0.8333, 0.2383], ["C", 0.0, 0.3333, 0.2383], ["H", 0.1667, 0.6667, 0.2621], ["H", 0.3333, 0.0, 0.2621], ["H", 0.1667, 0.1667, 0.2621], ["H", 0.3333, 0.5, 0.2621], ["H", 0.5, 0.8333, 0.2621], ["H", 0.5, 0.3333, 0.2621], ["H", 0.6667, 0.6667, 0.2621], ["H", 0.8333, 0.0, 0.2621], ["H", 0.6667, 0.1667, 0.2621], ["H", 0.8333, 0.5, 0.2621], ["H", 0.0, 0.8333, 0.2621], ["H", 0.0, 0.3333, 0.2621], ["O", 0.3487, 0.231, 0.7613], ["Zr", 0.1527, 0.5745, 0.8709], ["Zr", 0.9786, 0.6474, 0.6751], ["O", 0.52, 0.0636, 0.8622], ["Zr", 0.0519, 0.3113, 0.7267], ["O", 0.6351, 0.5434, 0.9083], ["O", 0.3305, 0.1691, 0.9616], ["O", 0.7132, 0.8565, 0.7041], ["O", 0.2859, 0.0744, 0.7003], ["O", 0.3354, 0.3317, 0.9132], ["O", 0.7697, 0.6862, 0.8594], ["O", 0.3224, 0.7695, 0.8654], ["O", 0.1856, 0.2362, 0.82], ["O", 0.2774, 0.9428, 0.9102], ["O", 0.335, 0.1588, 0.6445], ["Zr", 0.7169, 0.2434, 0.7991], ["O", 0.163, 0.8297, 0.6478], ["O", 0.8743, 0.7001, 0.8053], ["Zr", 0.6808, 0.1603, 0.9321], ["O", 0.6353, 0.5709, 0.7644], ["O", 0.0241, 0.0622, 0.7017], ["O", 0.7358, 0.8649, 0.89], ["O", 0.0708, 0.6046, 0.8269], ["Zr", 0.009, 0.6573, 0.9317], ["Zr", 0.7352, 0.2586, 0.6805], ["O", 0.568, 0.0993, 0.7006], ["O", 0.8592, 0.4515, 0.7019], ["Zr", 0.4858, 0.8875, 0.8025], ["Zr", 0.5201, 0.3698, 0.9342], ["Zr", 0.5668, 0.6481, 0.8712], ["O", 0.4677, 0.5989, 0.7068], ["O", 0.3208, 0.1536, 0.8546], ["Er", 0.149, 0.0367, 0.741], ["O", 0.1553, 0.4042, 0.8942], ["O", 0.7515, 0.3536, 0.7623], ["Zr", 0.3828, 0.8344, 0.9304], ["O", 0.8418, 0.661, 0.9626], ["Zr", 0.9745, 0.1097, 0.802], ["O", 0.4976, 0.5118, 0.9634], ["Zr", 0.9413, 0.9063, 0.8725], ["O", 0.3432, 0.6732, 0.9637], ["Zr", 0.6985, 0.0271, 0.8691], ["O", 0.6786, 0.0483, 0.823], ["O", 0.8198, 0.171, 0.9632], ["O", 0.2494, 0.328, 0.7073], ["Zr", 0.3025, 0.9485, 0.8632], ["O", 0.0699, 0.4618, 0.7553], ["Zr", 0.2001, 0.1658, 0.6739], ["O", 0.9695, 0.8278, 0.9154], ["Zr", 0.7881, 0.5268, 0.7395], ["O", 0.656, 0.3213, 0.9631], ["O", 0.6964, 0.8364, 0.6477], ["Zr", 0.1055, 0.7934, 0.794], ["O", 0.9027, 0.0352, 0.8458], ["O", 0.3916, 0.824, 0.7152], ["O", 0.9923, 0.6584, 0.7566], ["O", 0.9662, 0.5791, 0.887], ["Er", 0.7312, 0.7509, 0.9342], ["O", 0.5725, 0.0524, 0.7737], ["O", 0.1736, 0.3507, 0.964], ["O", 0.4952, 0.9993, 0.9628], ["Zr", 0.6599, 0.6479, 0.6846], ["Zr", 0.3086, 0.5237, 0.6767], ["O", 0.8504, 0.6936, 0.7041], ["Zr", 0.8461, 0.0095, 0.6765], ["O", 0.9901, 0.5121, 0.9624], ["O", 0.1596, 0.5215, 0.7032], ["O", 0.5008, 0.5212, 0.6494], ["O", 0.6691, 0.3287, 0.6465], ["Zr", 0.1652, 0.4795, 0.7969], ["O", 0.0574, 0.1867, 0.7584], ["Zr", 0.1916, 0.6869, 0.7378], ["O", 0.8295, 0.9282, 0.7805], ["Zr", 0.6925, 0.7373, 0.7942], ["O", 0.4558, 0.4394, 0.858], ["O", 0.818, 0.159, 0.6483], ["O", 0.8258, 0.6621, 0.6474], ["O", 0.5692, 0.2448, 0.9095], ["O", 0.6613, 0.8459, 0.965], ["Er", 0.6089, 0.9532, 0.7332], ["O", 0.7711, 0.3882, 0.8374], ["O", 0.2223, 0.4736, 0.8414], ["O", 0.992, 0.5039, 0.6468], ["Zr", 0.4349, 0.4358, 0.7422], ["O", 0.3147, 0.9471, 0.815], ["Zr", 0.3517, 0.9395, 0.6832], ["O", 0.2584, 0.7007, 0.7851], ["O", 0.1033, 0.094, 0.893], ["O", 0.1861, 0.3356, 0.6481], ["O", 0.1422, 0.7733, 0.7016], ["O", 0.2247, 0.8891, 0.7563], ["Zr", 0.2394, 0.3031, 0.8659], ["O", 0.5307, 0.2463, 0.8113], ["O", 0.5694, 0.9627, 0.9106], ["O", 0.6012, 0.4594, 0.7114], ["Zr", 0.8897, 0.6001, 0.8438], ["O", 0.3233, 0.4803, 0.7719], ["O", 0.8006, 0.1945, 0.8943], ["Zr", 0.2812, 0.4876, 0.9313], ["O", 0.455, 0.6606, 0.9082], ["O", 0.0707, 0.8415, 0.852], ["Er", 0.5624, 0.2925, 0.8615], ["O", 0.9458, 0.2858, 0.8031], ["O", 0.0134, 0.0047, 0.9629], ["Zr", 0.1596, 0.0316, 0.9314], ["O", 0.3309, 0.6703, 0.6468], ["O", 0.0118, 0.0255, 0.6463], ["O", 0.8521, 0.1745, 0.7064], ["O", 0.5492, 0.7936, 0.7725], ["O", 0.5723, 0.7521, 0.831], ["O", 0.4824, 0.9887, 0.6467], ["Zr", 0.3176, 0.1529, 0.8049], ["O", 0.164, 0.8298, 0.961], ["O", 0.1926, 0.6426, 0.918], ["O", 0.1055, 0.9917, 0.7916]]}, "structure_after_r2scan": {"lattice_angstrom": [[9.228, 5.328, 0.0], [-9.228, 5.328, 0.0], [0.0, 0.0, 44.916]], "sites_fractional": [["Si", 0.0005, 0.5006, 0.6104], ["Si", 0.1678, 0.8339, 0.6108], ["Si", 0.0038, 0.0036, 0.6095], ["Si", 0.1714, 0.334, 0.6106], ["Si", 0.3347, 0.6691, 0.6105], ["Si", 0.338, 0.1663, 0.6083], ["Si", 0.5027, 0.5039, 0.6122], ["Si", 0.6728, 0.8339, 0.6115], ["Si", 0.4979, 0.9972, 0.6106], ["Si", 0.6676, 0.3329, 0.6106], ["Si", 0.8321, 0.6651, 0.6104], ["Si", 0.8311, 0.1661, 0.6108], ["C", 0.1678, 0.6674, 0.5964], ["C", 0.3335, 0.998, 0.5955], ["C", 0.17, 0.1684, 0.5958], ["C", 0.3354, 0.5015, 0.5971], ["C", 0.5042, 0.8333, 0.5972], ["C", 0.5031, 0.3374, 0.5969], ["C", 0.6677, 0.6667, 0.5968], ["C", 0.8356, 0.0022, 0.5967], ["C", 0.6658, 0.1654, 0.5966], ["C", 0.8339, 0.4999, 0.5962], ["C", 0.9999, 0.8338, 0.5971], ["C", 0.0015, 0.3324, 0.5978], ["Si", 0.1669, 0.6669, 0.5544], ["Si", 0.3331, 0.999, 0.5539], ["Si", 0.167, 0.1671, 0.5539], ["Si", 0.3339, 0.5002, 0.5546], ["Si", 0.501, 0.8332, 0.5547], ["Si", 0.501, 0.3348, 0.5545], ["Si", 0.6664, 0.6663, 0.5545], ["Si", 0.8333, 0.0003, 0.5543], ["Si", 0.6663, 0.1662, 0.5544], ["Si", 0.8332, 0.5, 0.5543], ["Si", 0.9999, 0.8332, 0.5545], ["Si", 0.0002, 0.333, 0.5547], ["C", 0.1667, 0.5, 0.5402], ["C", 0.3333, 0.8333, 0.5402], ["C", 0.1667, 1.0, 0.5402], ["C", 0.3333, 0.3333, 0.5402], ["C", 0.5, 0.6667, 0.5402], ["C", 0.5, 0.1667, 0.5402], ["C", 0.6667, 0.5, 0.5402], ["C", 0.8333, 0.8333, 0.5402], ["C", 0.6667, 1.0, 0.5402], ["C", 0.8333, 0.3333, 0.5402], ["C", 0.0, 0.6667, 0.5402], ["C", 0.0, 0.1667, 0.5402], ["Si", 0.1667, 0.5, 0.498], ["Si", 0.3333, 0.8333, 0.498], ["Si", 0.1667, 1.0, 0.498], ["Si", 0.3333, 0.3333, 0.498], ["Si", 0.5, 0.6667, 0.498], ["Si", 0.5, 0.1667, 0.498], ["Si", 0.6667, 0.5, 0.498], ["Si", 0.8333, 0.8333, 0.498], ["Si", 0.6667, 1.0, 0.498], ["Si", 0.8333, 0.3333, 0.498], ["Si", 0.0, 0.6667, 0.498], ["Si", 0.0, 0.1667, 0.498], ["C", 0.1667, 0.6667, 0.484], ["C", 0.3333, 0.0, 0.484], ["C", 0.1667, 0.1667, 0.484], ["C", 0.3333, 0.5, 0.484], ["C", 0.5, 0.8333, 0.484], ["C", 0.5, 0.3333, 0.484], ["C", 0.6667, 0.6667, 0.484], ["C", 0.8333, 0.0, 0.484], ["C", 0.6667, 0.1667, 0.484], ["C", 0.8333, 0.5, 0.484], ["C", 0.0, 0.8333, 0.484], ["C", 0.0, 0.3333, 0.484], ["Si", 0.1667, 0.6667, 0.4419], ["Si", 0.3333, 0.0, 0.4419], ["Si", 0.1667, 0.1667, 0.4419], ["Si", 0.3333, 0.5, 0.4419], ["Si", 0.5, 0.8333, 0.4419], ["Si", 0.5, 0.3333, 0.4419], ["Si", 0.6667, 0.6667, 0.4419], ["Si", 0.8333, 0.0, 0.4419], ["Si", 0.6667, 0.1667, 0.4419], ["Si", 0.8333, 0.5, 0.4419], ["Si", 0.0, 0.8333, 0.4419], ["Si", 0.0, 0.3333, 0.4419], ["C", 1.0, 0.5, 0.4281], ["C", 0.1667, 0.8333, 0.4281], ["C", 0.0, 0.0, 0.4281], ["C", 0.1667, 0.3333, 0.4281], ["C", 0.3333, 0.6667, 0.4281], ["C", 0.3333, 0.1667, 0.4281], ["C", 0.5, 0.5, 0.4281], ["C", 0.6667, 0.8333, 0.4281], ["C", 0.5, 1.0, 0.4281], ["C", 0.6667, 0.3333, 0.4281], ["C", 0.8333, 0.6667, 0.4281], ["C", 0.8333, 0.1667, 0.4281], ["Si", 1.0, 0.5, 0.3859], ["Si", 0.1667, 0.8333, 0.3859], ["Si", 0.0, 0.0, 0.3859], ["Si", 0.1667, 0.3333, 0.3859], ["Si", 0.3333, 0.6667, 0.3859], ["Si", 0.3333, 0.1667, 0.3859], ["Si", 0.5, 0.5, 0.3859], ["Si", 0.6667, 0.8333, 0.3859], ["Si", 0.5, 1.0, 0.3859], ["Si", 0.6667, 0.3333, 0.3859], ["Si", 0.8333, 0.6667, 0.3859], ["Si", 0.8333, 0.1667, 0.3859], ["C", 0.1667, 0.6667, 0.3718], ["C", 0.3333, 0.0, 0.3718], ["C", 0.1667, 0.1667, 0.3718], ["C", 0.3333, 0.5, 0.3718], ["C", 0.5, 0.8333, 0.3718], ["C", 0.5, 0.3333, 0.3718], ["C", 0.6667, 0.6667, 0.3718], ["C", 0.8333, 0.0, 0.3718], ["C", 0.6667, 0.1667, 0.3718], ["C", 0.8333, 0.5, 0.3718], ["C", 0.0, 0.8333, 0.3718], ["C", 0.0, 0.3333, 0.3718], ["H", 0.1667, 0.6667, 0.348], ["H", 0.3333, 0.0, 0.348], ["H", 0.1667, 0.1667, 0.348], ["H", 0.3333, 0.5, 0.348], ["H", 0.5, 0.8333, 0.348], ["H", 0.5, 0.3333, 0.348], ["H", 0.6667, 0.6667, 0.348], ["H", 0.8333, 0.0, 0.348], ["H", 0.6667, 0.1667, 0.348], ["H", 0.8333, 0.5, 0.348], ["H", 0.0, 0.8333, 0.348], ["H", 0.0, 0.3333, 0.348], ["Si", 0.9969, 0.499, 0.9991], ["Si", 0.1643, 0.8314, 0.999], ["Si", 0.999, 0.9986, 0.9988], ["Si", 0.1648, 0.3341, 0.9999], ["Si", 0.3348, 0.6672, 0.0005], ["Si", 0.3315, 0.1663, 0.9992], ["Si", 0.496, 0.5006, 0.0007], ["Si", 0.6633, 0.8342, 0.0], ["Si", 0.499, 0.999, 0.9992], ["Si", 0.6645, 0.3309, 0.0002], ["Si", 0.8319, 0.6626, 0.9993], ["Si", 0.8317, 0.1669, 0.9993], ["C", 0.1656, 0.6659, 0.0129], ["C", 0.3315, 0.9989, 0.0127], ["C", 0.1649, 0.166, 0.0131], ["C", 0.3311, 0.4999, 0.0146], ["C", 0.4982, 0.8342, 0.0144], ["C", 0.498, 0.333, 0.0134], ["C", 0.6661, 0.6664, 0.0133], ["C", 0.8336, 0.0006, 0.0131], ["C", 0.6643, 0.165, 0.0138], ["C", 0.8311, 0.4976, 0.0138], ["C", 0.9984, 0.8315, 0.0131], ["C", 0.9981, 0.3335, 0.0133], ["Si", 0.1663, 0.6665, 0.0556], ["Si", 0.3329, 0.9995, 0.0555], ["Si", 0.1661, 0.1663, 0.0556], ["Si", 0.3329, 0.5, 0.0563], ["Si", 0.4997, 0.8337, 0.0561], ["Si", 0.4995, 0.333, 0.0558], ["Si", 0.6669, 0.6666, 0.0557], ["Si", 0.8338, 0.0003, 0.0555], ["Si", 0.6661, 0.166, 0.0558], ["Si", 0.8329, 0.4995, 0.0559], ["Si", 0.9996, 0.8329, 0.0556], ["Si", 0.9995, 0.3334, 0.0556], ["C", 0.1667, 0.5, 0.07], ["C", 0.3333, 0.8333, 0.07], ["C", 0.1667, 1.0, 0.07], ["C", 0.3333, 0.3333, 0.07], ["C", 0.5, 0.6667, 0.07], ["C", 0.5, 0.1667, 0.07], ["C", 0.6667, 0.5, 0.07], ["C", 0.8333, 0.8333, 0.07], ["C", 0.6667, 1.0, 0.07], ["C", 0.8333, 0.3333, 0.07], ["C", 0.0, 0.6667, 0.07], ["C", 0.0, 0.1667, 0.07], ["Si", 0.1667, 0.5, 0.1121], ["Si", 0.3333, 0.8333, 0.1121], ["Si", 0.1667, 1.0, 0.1121], ["Si", 0.3333, 0.3333, 0.1121], ["Si", 0.5, 0.6667, 0.1121], ["Si", 0.5, 0.1667, 0.1121], ["Si", 0.6667, 0.5, 0.1121], ["Si", 0.8333, 0.8333, 0.1121], ["Si", 0.6667, 1.0, 0.1121], ["Si", 0.8333, 0.3333, 0.1121], ["Si", 0.0, 0.6667, 0.1121], ["Si", 0.0, 0.1667, 0.1121], ["C", 0.1667, 0.6667, 0.1262], ["C", 0.3333, 0.0, 0.1262], ["C", 0.1667, 0.1667, 0.1262], ["C", 0.3333, 0.5, 0.1262], ["C", 0.5, 0.8333, 0.1262], ["C", 0.5, 0.3333, 0.1262], ["C", 0.6667, 0.6667, 0.1262], ["C", 0.8333, 0.0, 0.1262], ["C", 0.6667, 0.1667, 0.1262], ["C", 0.8333, 0.5, 0.1262], ["C", 0.0, 0.8333, 0.1262], ["C", 0.0, 0.3333, 0.1262], ["Si", 0.1667, 0.6667, 0.1682], ["Si", 0.3333, 0.0, 0.1682], ["Si", 0.1667, 0.1667, 0.1682], ["Si", 0.3333, 0.5, 0.1682], ["Si", 0.5, 0.8333, 0.1682], ["Si", 0.5, 0.3333, 0.1682], ["Si", 0.6667, 0.6667, 0.1682], ["Si", 0.8333, 0.0, 0.1682], ["Si", 0.6667, 0.1667, 0.1682], ["Si", 0.8333, 0.5, 0.1682], ["Si", 0.0, 0.8333, 0.1682], ["Si", 0.0, 0.3333, 0.1682], ["C", 1.0, 0.5, 0.1821], ["C", 0.1667, 0.8333, 0.1821], ["C", 0.0, 0.0, 0.1821], ["C", 0.1667, 0.3333, 0.1821], ["C", 0.3333, 0.6667, 0.1821], ["C", 0.3333, 0.1667, 0.1821], ["C", 0.5, 0.5, 0.1821], ["C", 0.6667, 0.8333, 0.1821], ["C", 0.5, 1.0, 0.1821], ["C", 0.6667, 0.3333, 0.1821], ["C", 0.8333, 0.6667, 0.1821], ["C", 0.8333, 0.1667, 0.1821], ["Si", 1.0, 0.5, 0.2242], ["Si", 0.1667, 0.8333, 0.2242], ["Si", 0.0, 0.0, 0.2242], ["Si", 0.1667, 0.3333, 0.2242], ["Si", 0.3333, 0.6667, 0.2242], ["Si", 0.3333, 0.1667, 0.2242], ["Si", 0.5, 0.5, 0.2242], ["Si", 0.6667, 0.8333, 0.2242], ["Si", 0.5, 1.0, 0.2242], ["Si", 0.6667, 0.3333, 0.2242], ["Si", 0.8333, 0.6667, 0.2242], ["Si", 0.8333, 0.1667, 0.2242], ["C", 0.1667, 0.6667, 0.2383], ["C", 0.3333, 0.0, 0.2383], ["C", 0.1667, 0.1667, 0.2383], ["C", 0.3333, 0.5, 0.2383], ["C", 0.5, 0.8333, 0.2383], ["C", 0.5, 0.3333, 0.2383], ["C", 0.6667, 0.6667, 0.2383], ["C", 0.8333, 0.0, 0.2383], ["C", 0.6667, 0.1667, 0.2383], ["C", 0.8333, 0.5, 0.2383], ["C", 0.0, 0.8333, 0.2383], ["C", 0.0, 0.3333, 0.2383], ["H", 0.1667, 0.6667, 0.2621], ["H", 0.3333, 0.0, 0.2621], ["H", 0.1667, 0.1667, 0.2621], ["H", 0.3333, 0.5, 0.2621], ["H", 0.5, 0.8333, 0.2621], ["H", 0.5, 0.3333, 0.2621], ["H", 0.6667, 0.6667, 0.2621], ["H", 0.8333, 0.0, 0.2621], ["H", 0.6667, 0.1667, 0.2621], ["H", 0.8333, 0.5, 0.2621], ["H", 0.0, 0.8333, 0.2621], ["H", 0.0, 0.3333, 0.2621], ["O", 0.3685, 0.2385, 0.761], ["Zr", 0.1718, 0.5761, 0.8719], ["Zr", 0.9862, 0.6478, 0.6745], ["O", 0.5438, 0.0752, 0.8631], ["Zr", 0.0628, 0.3028, 0.7257], ["O", 0.6807, 0.5983, 0.9094], ["O", 0.3267, 0.1616, 0.9624], ["O", 0.7227, 0.8576, 0.7046], ["O", 0.2857, 0.0635, 0.6993], ["O", 0.3787, 0.3623, 0.9125], ["O", 0.7864, 0.7065, 0.8509], ["O", 0.3371, 0.7755, 0.8676], ["O", 0.2151, 0.2465, 0.8203], ["O", 0.3065, 0.9487, 0.9109], ["O", 0.3406, 0.1618, 0.6443], ["Zr", 0.7438, 0.2513, 0.7986], ["O", 0.1627, 0.8292, 0.6474], ["O", 0.9075, 0.6994, 0.8025], ["Zr", 0.689, 0.1699, 0.9323], ["O", 0.6582, 0.5747, 0.7665], ["O", 0.0321, 0.0723, 0.7028], ["O", 0.7681, 0.88, 0.8902], ["O", 0.0972, 0.6095, 0.8276], ["Zr", 0.0207, 0.654, 0.9314], ["Zr", 0.7399, 0.2593, 0.6809], ["O", 0.5734, 0.0947, 0.701], ["O", 0.8656, 0.4532, 0.7014], ["Zr", 0.5171, 0.8928, 0.8034], ["Zr", 0.5687, 0.4164, 0.9328], ["Zr", 0.5919, 0.6654, 0.8734], ["O", 0.478, 0.5977, 0.7072], ["O", 0.3498, 0.1651, 0.8542], ["Er", 0.1738, 0.0524, 0.7414], ["O", 0.1767, 0.4054, 0.8948], ["O", 0.7759, 0.3588, 0.7614], ["Zr", 0.4098, 0.8286, 0.9287], ["O", 0.8349, 0.6557, 0.9622], ["Zr", 0.0046, 0.1234, 0.8036], ["O", 0.4847, 0.4986, 0.9639], ["Zr", 0.972, 0.9236, 0.8721], ["O", 0.3475, 0.6698, 0.9638], ["Zr", 0.7297, 0.0465, 0.87], ["O", 0.7068, 0.0636, 0.824], ["O", 0.8231, 0.1716, 0.963], ["O", 0.2637, 0.325, 0.7074], ["Zr", 0.326, 0.9571, 0.8638], ["O", 0.1031, 0.4596, 0.7555], ["Zr", 0.2062, 0.1633, 0.6737], ["O", 0.9953, 0.8309, 0.9137], ["Zr", 0.8075, 0.5345, 0.7405], ["O", 0.6581, 0.3242, 0.9633], ["O", 0.7007, 0.8381, 0.648], ["Zr", 0.1346, 0.8027, 0.792], ["O", 0.9405, 0.0667, 0.8492], ["O", 0.4064, 0.8191, 0.7153], ["O", 0.0166, 0.6527, 0.7552], ["O", 0.9815, 0.582, 0.8863], ["Er", 0.7929, 0.8074, 0.9359], ["O", 0.6025, 0.058, 0.7737], ["O", 0.1716, 0.3467, 0.9637], ["O", 0.5016, 0.9972, 0.962], ["Zr", 0.6721, 0.6509, 0.6849], ["Zr", 0.3202, 0.5217, 0.6762], ["O", 0.8649, 0.6997, 0.7042], ["Zr", 0.852, 0.0115, 0.6766], ["O", 0.9918, 0.5099, 0.9625], ["O", 0.165, 0.509, 0.7023], ["O", 0.5052, 0.5216, 0.6495], ["O", 0.6711, 0.3264, 0.6469], ["Zr", 0.1923, 0.4919, 0.7979], ["O", 0.0681, 0.1826, 0.759], ["Zr", 0.2067, 0.6783, 0.7367], ["O", 0.855, 0.9264, 0.7898], ["Zr", 0.7172, 0.734, 0.7999], ["O", 0.4925, 0.4558, 0.8589], ["O", 0.8207, 0.1587, 0.6485], ["O", 0.8279, 0.6601, 0.6475], ["O", 0.6072, 0.2834, 0.908], ["O", 0.6566, 0.8357, 0.9642], ["Er", 0.6173, 0.9515, 0.7331], ["O", 0.7948, 0.4004, 0.8365], ["O", 0.2527, 0.4835, 0.8425], ["O", 0.9936, 0.5018, 0.6466], ["Zr", 0.4579, 0.4476, 0.7437], ["O", 0.3406, 0.9529, 0.8153], ["Zr", 0.3592, 0.9335, 0.6834], ["O", 0.284, 0.7102, 0.7839], ["O", 0.1396, 0.0996, 0.8944], ["O", 0.1905, 0.3339, 0.6482], ["O", 0.1574, 0.7606, 0.7002], ["O", 0.2377, 0.8935, 0.7539], ["Zr", 0.2731, 0.3176, 0.8664], ["O", 0.5562, 0.2529, 0.8105], ["O", 0.5973, 0.974, 0.9103], ["O", 0.6182, 0.4665, 0.7126], ["Zr", 0.917, 0.612, 0.8427], ["O", 0.3561, 0.491, 0.7758], ["O", 0.8205, 0.213, 0.8956], ["Zr", 0.2972, 0.4855, 0.9332], ["O", 0.463, 0.6731, 0.9081], ["O", 0.0939, 0.8524, 0.8516], ["Er", 0.5872, 0.2986, 0.8597], ["O", 0.9736, 0.2975, 0.8038], ["O", 0.0027, 0.9881, 0.9617], ["Zr", 0.1804, 0.0221, 0.9328], ["O", 0.3329, 0.6677, 0.6472], ["O", 0.0145, 0.0242, 0.6466], ["O", 0.8563, 0.1735, 0.7067], ["O", 0.5831, 0.8013, 0.774], ["O", 0.5856, 0.7692, 0.8336], ["O", 0.484, 0.9867, 0.6466], ["Zr", 0.3429, 0.1593, 0.8047], ["O", 0.1599, 0.8289, 0.9613], ["O", 0.2027, 0.6435, 0.9184], ["O", 0.1342, 0.0015, 0.7911]]}, "definitions": "The barrier for holes is the channel's valence edge less the insulator's, and that for electrons is the insulator's conduction edge less the channel's. By our own rule, the glass's valence edge passes over one filled level for every 20 anions, which in oxides usually puts it 0.2 to 0.7 eV under the highest, and with nitrogen can put it further. Its conduction edge passes over up to as many empty levels that are spread over fewer than ten atoms.", "run_times": ["r²SCAN and HSE06 on the channel's crystal in our DFT code (8 atoms): 8 s on 16 vCPUs (Intel Xeon).", "melt, quench and vibrations of the glass with PET-MAD, 6 runs (103 atoms): 2,285 to 2,476 s each on 4 vCPUs (AMD EPYC).", "r²SCAN relaxation of the glass in our DFT code, 6 runs (103 atoms): 302 to 1,000 s each on 16 vCPUs (AMD EPYC, Intel Xeon).", "levels of the glass in our DFT code, once with HSE06 and twice with dielectric-dependent PBE0, 6 runs (103 atoms): 288 to 442 s each on 16 vCPUs (AMD EPYC, Intel Xeon).", "melt and quench of the insulator on the channel with PET-MAD, 10 runs (283 atoms): 792 to 1,653 s each on 16 vCPUs (AMD EPYC, Intel Xeon).", "r²SCAN relaxation of the stack in our DFT code, 10 runs (379 atoms): 238 to 551 s each on 16 vCPUs (AMD EPYC)."]}